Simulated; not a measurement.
{"formula": "Co2NiPd6", "space_group": "Fmmm", "property": "magnetic moments under pressure", "method": {"name": "r²SCAN, from cells of slightly less and more volume with the shape and atoms relaxed, at 0 K", "program": "dft", "known_error": "In our tests of r²SCAN on three strongly magnetic metals, the net moment's fall with pressure was within 12% of the measured one in two of them, but three times too small in YFe₂, and in 29 crystals whose d ln m/d ln V was 1 or more, another meta-GGA found no magnetic order in half, and typically differed by a factor of two in the rest."}, "notes": ["The remaining notes are on the crystal's structure and ground state.", "r²SCAN can give a metal moments that are too large, or that the real one lacks, and can choose the wrong order."], "values": {"log_moment_slope_with_log_volume": -0.1, "hydrostatic_bulk_modulus_GPa": 177}, "structure": {"cell": {"a": 3.833, "b": 11.21, "c": 11.528}, "sites": [["Co", "8i", 0, 0, 0.3338], ["Ni", "4a", 0, 0, 0], ["Pd", "8h", 0, 0.3423, 0], ["Pd", "16m", 0, 0.1575, 0.1669]], "relaxed_in": "r²SCAN", "starting_structure": "a guess, made by putting other elements into another crystal's structure, and relaxing or resizing it with learned potentials"}, "ground_state": {"method": "r²SCAN", "program": "dft", "energy_above_hull_meV_per_atom": 0, "magnetic_order": "ferromagnetic"}, "notes_on_the_results": {"notes": ["With 2% less and more volume (steps of 0.02 in ln V), and the shape and atoms relaxed, in the same magnetic order, the pressure changes by +3.73 and −3.34 GPa, which is a bulk modulus of 177 GPa. Each 1% of volume changes a by 0.32%, b by 0.36% and c by 0.32%.", "The integral of the spin density's size, which is 0.88 μB per atom, changes by +0.21% when squeezed and by −0.19% when stretched, so d ln m/d ln V is −0.10. The net moment changes by +0.015 and −0.014 μB per formula unit."]}, "run_times": {"this_property": ["r²SCAN relaxation in a fixed cell, 6 runs (9 atoms, 648 k-points, spin-polarised): from 25 s (3 steps) to 63 s (2 steps) on 16 vCPUs, summing to 3.9 min."]}}